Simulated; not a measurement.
{"formula": "Ba2Pd3Au", "space_group": "R-3m", "property": "Mössbauer parameters", "of": {"nucleus": "197Au"}, "method": {"name": "r²SCAN", "program": "dft", "known_error": "Those of linear gold(I) were 11 to 38% too small, and those of square-planar gold(III) up to 1.9 mm/s off, most of all where the measured one is near zero."}, "notes": ["Spin–orbit coupling is left out, which can move the gradients at and beside Au. In our tests it moved some heavy elements' by next to nothing, and Bi's in Bi₂Se₃ by over half.", "The line was fitted to shifts from −1.47 to +2.45 mm/s, so one outside that range may be further off."], "values": {"sites": {"Au": {"isomer_shift_mm_per_s": null, "quadrupole_splitting_mm_per_s": -3.71, "Vzz_1e21_V_per_m2": -34.9, "asymmetry": 0, "Vzz_axis": "along c"}}}, "structure": {"cell": {"a": 5.794, "c": 13.774}, "sites": [["Ba", "6c", 0, 0, 0.3745], ["Pd", "9d", 0.5, 0, 0.5], ["Au", "3a", 0, 0, 0]], "relaxed_in": "r²SCAN", "starting_structure": "a calculated one from the Alexandria database"}, "ground_state": {"method": "r²SCAN", "program": "dft", "energy_above_hull_meV_per_atom": 40, "magnetic_order": "none"}, "notes_on_the_results": {"notes": ["The parameters are for atoms at rest. Velocities are for the γ ray of 77.3 keV. The splitting has the sign of eQVzz, for the ground level's tabulated quadrupole moment Q of +547 mb (Stone, IAEA, INDC(NDS)-0833, 2021).", "At Au the isomer shift comes out as +4.27 mm/s.", "By Löwdin's projections in the DFT code, Au's d orbitals hold 9.65 electrons, and dxy + dx²−y² − (dxz + dyz)/2 − dz² is +0.02, with z along the axis of Vzz. These counts move charge from anions to cations, so they compare only between sites with like neighbours, and to about 0.03 electron. A positive imbalance makes Vzz more positive, but uneven p orbitals, which aren't counted, often outweigh it.", "The isomer shift is against a source in Pt, from the density at the nucleus by a straight line that is fitted to the measured shifts of 12 sites. It misses those by nearly a fifth of their range, so the shift isn't given as a value."]}, "run_times": {"this_property": ["r²SCAN single point with electric field gradients (6 atoms, 15×15×15 k-mesh): 46 s on 4 vCPUs (Intel Xeon).", "r²SCAN single point with electric field gradients on a coarser k-mesh as a check (6 atoms, 11×11×11 k-mesh): 34 s on 4 vCPUs (Intel Xeon).", "r²SCAN single point (6 atoms, 9×9×9 k-mesh): 18 s on 4 vCPUs (AMD EPYC).", "Together these used 6.5 vCPU-minutes."]}}